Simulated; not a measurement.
{"formula": "NaTlPuCl6", "space_group": "P-31c", "property": "electric field gradients and quadrupole couplings", "method": {"name": "r²SCAN+U (U = 1 eV on Pu)", "program": "dft", "known_error": "In our tests on 74 crystals, none a known magnet or with a U, 83 quadrupole couplings lay typically 10% from the measured ones, but small ones can be far off, and in four salts with nearly degenerate d orbitals Fe's Mössbauer splittings were mostly 1.6 to 3 times too large."}, "notes": ["The gradients are for atoms at rest. Vzz is the tensor's principal value of largest size. A coupling is the size of eQVzz/h, for the isotope's tabulated quadrupole moment Q (Stone, IAEA, INDC(NDS)-0833, 2021).", "Spin–orbit coupling is left out, which can move the gradients at and beside Tl and Pu. In our tests it moved some heavy elements' by next to nothing, and Bi's in Bi₂Se₃ by over half.", "We haven't compared a gradient at Tl with measurement, so the known error doesn't cover it.", "The remaining notes are on the crystal's structure and ground state.", "r²SCAN+U can choose the wrong magnetic order, or give one to a crystal that really has none."], "caution": "The crystal's structure or ground state is in some doubt; see the notes after the results.", "structure": {"cell": {"a": 7.113, "c": 13.34}, "sites": [["Na", "2c", "1/3", "2/3", 0.25], ["Tl", "2b", 0, 0, 0], ["Pu", "2d", "2/3", "1/3", 0.25], ["Cl", "12i", 0.0199, 0.3756, 0.6391]], "relaxed_in": "r²SCAN+U (U = 1 eV on Pu)", "starting_structure": "a calculated one from the Alexandria database"}, "values": {"sites": {"Na": {"Vzz_1e21_V_per_m2": 0.167, "asymmetry": 0.59, "isotope": "23Na", "quadrupole_coupling_size_MHz": 0.42, "highest_NQR_line_MHz": 0.222}, "Tl": {"Vzz_1e21_V_per_m2": -0.96, "asymmetry": 0.74}, "Pu": {"Vzz_1e21_V_per_m2": null}, "Cl": {"Vzz_1e21_V_per_m2": 6.2, "asymmetry": 0.48, "isotope": "35Cl", "quadrupole_coupling_size_MHz": 12.2, "highest_NQR_line_MHz": 6.35}}}, "ground_state": {"method": "r²SCAN+U", "program": "dft", "energy_above_hull_meV_per_atom": 8, "magnetic_order": "ferromagnetic", "kind_of_order_is_decided_in_this_method": false}, "notes_on_the_results": {"notes": ["In 10²¹ V/m², Vzz comes out as −23.2 (asymmetry 0.06) at Pu. That isn't given as a value, since the f shell may be partly filled, and this calculation can't be relied on for which of its orbitals are filled.", "By Löwdin's projections, Cl's p orbital along the axis of Vzz holds 1.72 electrons, and the two across it 1.85 each on average. These counts move charge from anions to cations, so they compare only between sites with like neighbours, and to about 0.03 electron. In our tests an imbalance of under 0.2 electron followed the gradient poorly.", "The gradients are those of the magnetic state, whose order, uneven filling of the orbitals or slight distortion can give a site a gradient or an asymmetry that the structure's symmetry forbids. Where it makes a site's atoms differ, the largest is given. Vzz runs from +5.10 to +6.20 at Cl. An NQR line leaves out the hyperfine field of that order, which would split it.", "The remaining notes are on the crystal's structure and ground state.", "The ground state's moments on plutonium are the spins alone, without the orbital moments that spin–orbit coupling brings. The real moments on plutonium, and their order, may be quite different, or they may vanish.", "The magnetic order is undecided, since the lowest states are too close to rank with confidence. The spins lie 7.1 Å or more apart and hardly couple, so they would be paramagnetic at all but the lowest temperatures.", "An order of the f orbitals strains the crystal by up to 1.3% and shifts atoms by up to 0.05 Å, which is averaged out in the structure that is given.", "The electrons with a U may settle in several states, and this is the lowest that a search found in this cell. An order of f orbitals can distort a crystal far more here than it really does."]}, "run_times": {"this_property": ["r²SCAN+U single point with electric field gradients (18 atoms, 60 k-points, spin-polarised): 71 s on 16 vCPUs (Intel Xeon).", "r²SCAN+U single point (18 atoms, 60 k-points, spin-polarised): 54 s on 16 vCPUs (Intel Xeon).", "Together these used 33 vCPU-minutes."]}}